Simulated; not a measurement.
{"formula": "La2Bi2O7", "space_group": "Fd-3m", "property": "relaxed structure and formation energy", "method": {"name": "r²SCAN", "program": "dft", "known_error": "On oxides and halides in our tests, it missed measured formation enthalpies by 0.07 eV per atom and volumes by 1% on average. Its competing phases and elements may have used any of our builds. Put on one zero, their energies agreed within 0.13 meV per atom in nine of ten, but about one magnetic run in fifty ended in another state."}, "notes": ["A learned potential took the relaxation's first steps, and DFT finished it. No distortion of lower symmetry was looked for, except any that an order of spins or orbitals brings, so the crystal may be unstable against one.", "The values with spin–orbit coupling rest on a further run, with no atom moved. All the others leave it out. In our tests on four compounds of Pb, formation energies lay 0.12 eV per atom below measured enthalpies on average without the coupling, and 0.03 below with it.", "The hull is built from a list of measured and predicted phases of these elements, in the same method. Most of those were relaxed by a learned potential and then loosely by DFT, which in a few left the potential's cell as it was.", "Without spin–orbit coupling, which lowers free atoms of Tl, Pb, Bi and Po, the cohesive energy is too high.", "The states at the Fermi level are averaged over about 0.1 eV.", "A label such as O1 counts that element's sites, in the structure's order.", "The formation energy is relative to double hcp La, rhombohedral Bi and O₂ molecules.", "The relaxed crystal is itself among the listed phases, one from the Materials Project."], "caution": "Some of these results are doubtful; see the notes after them.", "structure": {"origin_choice": 2, "cell": {"a": 11.169}, "sites": [["La", "16c", 0, 0, 0], ["Bi", "16d", 0.5, 0.5, 0.5], ["O", "8a", 0.125, 0.125, 0.125], ["O", "48f", 0.409, 0.125, 0.125]], "relaxed_in": "r²SCAN", "before_relaxation": {"source": "a calculated one from the Materials Project", "space_group": "Fd-3m", "origin_choice": 2, "cell": {"a": 11.174}, "sites": [["La", "16c", 0, 0, 0], ["Bi", "16d", 0.5, 0.5, 0.5], ["O", "8a", 0.125, 0.125, 0.125], ["O", "48f", 0.4081, 0.125, 0.125]]}}, "values": {"formation_energy_eV_per_atom": -2.294, "energy_above_hull_meV_per_atom": 59, "cohesive_energy_eV_per_atom": 5.23, "band_gap_eV": 0.0, "states_at_fermi_level_per_eV_per_atom": 0.49, "unenhanced_sommerfeld_coefficient_mJ_per_K2_per_mol_of_atoms": 1.16, "density_g_per_cm3": 7.7, "volume_Å3_per_atom": 15.83, "magnetic_order": "none", "formation_energy_with_spin_orbit_eV_per_atom": -2.205, "band_gap_with_spin_orbit_eV": 0.0, "states_at_fermi_level_with_spin_orbit_per_eV_per_atom": 0.48, "dimensions_of_bonding": 3, "is_polar": false, "nearest_neighbours_Å": {"Bi–O": 2.22, "La–O": 2.42}, "neighbours": {"La": "8 O (2 at 2.42 and 6 at 2.66 Å) [distorted LaO₈ cube]", "Bi": "6 O at 2.22 Å [BiO₆ octahedron, angles 80 to 100°]", "O1": "4 La at 2.42 Å", "O2": "2 Bi at 2.22 Å (126° apart) and 2 La at 2.66 Å"}, "shortest_distances_of_other_pairs_Å": {"La–La": 3.95, "La–Bi": 3.95, "Bi–Bi": 3.95}, "lowest_mixture_of_other_formulas": [{"formula": "LaBiO4", "space_group": "P2_1/c", "share_of_atoms": 0.436, "formation_energy_eV_per_atom": -2.173, "structure_is_from": "our own calculations"}, {"formula": "La3Bi5O12", "space_group": "I-43m", "share_of_atoms": 0.364, "formation_energy_eV_per_atom": -2.251, "structure_is_by_analogy": true}, {"formula": "La3BiO7", "space_group": "Cmcm", "share_of_atoms": 0.2, "formation_energy_eV_per_atom": -2.929, "structure_is_from": "Alexandria"}], "energy_above_that_mixture_meV_per_atom": 59}, "notes_on_the_results": {"notes": ["Through its 8 O, La shares edges with 6 La and 6 Bi. Through its 6 O, Bi shares edges with 6 La, and corners with 6 Bi (Bi–O–Bi 126°).", "Learned potentials relaxed some other structures of this formula and put them higher, and DFT didn't calculate them, so one may still be lower. The nearest is in space group P2_1, and is estimated to lie about 15 meV per atom higher.", "No lower state came from starting with parallel spins.", "By the formula's charges, its Bi has a partly filled s shell, so in the real crystal those ions may split into two valences and open a gap. In our tests BaBiO₃, SrBiO₃ and BiO₂ were metals with one Bi site, but had gaps in lower forms with two."]}, "run_times": {"relaxation_and_ground_state": ["The learned potential PET-MAD, first guess at the structure, which DFT may not use (22 atoms): 12 s on 4 vCPUs (AMD EPYC).", "r²SCAN single point, 5 runs (22 atoms): from 9 s (4×4×4 k-mesh, light settings) to 15 s (7×7×7 k-mesh) on 4 vCPUs (AMD EPYC), summing to 62 s.", "r²SCAN relaxation (22 atoms, 5×5×5 k-mesh, 5 steps): 8 s on 16 vCPUs (AMD EPYC).", "r²SCAN single point with band energies (22 atoms, 5×5×5 k-mesh, bands at 47 k-points): 13 s on 16 vCPUs (AMD EPYC).", "r²SCAN single point with density of states (22 atoms, 4×4×4 k-mesh, 8×8×8 k-mesh for the density of states): 10 s on 16 vCPUs (AMD EPYC).", "r²SCAN+SOC single point with density of states (22 atoms, 4×4×4 k-mesh, 8×8×8 k-mesh for the density of states): 24 s on 16 vCPUs (AMD EPYC).", "Together these used 20 vCPU-minutes."]}}